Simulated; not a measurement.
{"guest": "P", "face": "Rh(111)", "about": "P in place of Rh, from the face inwards. That bears on whether it gathers at the face of a growing film of Rh, or is buried in it. The face was cut from the crystal with a = 3.81 Å. In r²SCAN+rVV10 a thinner clean slab has a lower magnetic state, which isn't used.", "method": "Plane-wave PAW DFT in VASP 6.6.1, with its usual datasets at 450 eV. rev-vdW-DF2 made the structures, from the proposals of the learned potential PET-MAD. RPBE, BEEF-vdW and r²SCAN+rVV10 are single points on those, with all lengths scaled to each one's own lattice. The face is an ideal one, in a small cell with no other defect, and energies are electronic unless they say otherwise. The slab is Rh54, 10.9 Å thick with its lowest 18 atoms held, in a cell of 0.56 nm² by 24.5 Å. Its k-mesh is 3×3 for structures and 4×4 shifted for energies, which are extrapolated from a Gaussian smearing of 0.2 eV, and have a dipole correction. The slab's runs have no spin, and each state was tested for a magnet from one start in rev-vdW-DF2. Against rev-vdW-DF2's, lengths are +1.2% in RPBE, +1.2% in BEEF-vdW, -0.3% in r²SCAN+rVV10. The guest is counted from PH3 less 3/2 H2, in the gas, and the atom that it replaces from solid Rh.", "search": "One Rh atom was replaced in each of 3 of its planes. At each site, PET-MAD relaxed 32 starts up to 1.5 Å off the site, and DFT the lowest one or two that stayed within 2.4 Å of it and left the other atoms on theirs. Any structure in which whole planes of the film had slid was set aside, even if lower, since these values are for the unfaulted film. The guest may be lower between the atoms, on top of the face, or where a neighbour has filled the site, none of which is sought here, and nor is any barrier.", "known_errors": ["Our check against measurements, mostly quoted ones, had only lone atoms in pure metals, with no halogen and only two on a lattice site. It added the interstitials' zero-point energies. For the deepest H's energy against the enthalpy of solution in the bulk, in 14 cases (H), rev-vdW-DF2 was off by a mean 0.11 eV (24% of their mean size), and by 21% in the changes between them, which met our mark. The first figure is 42% in RPBE, 52% in BEEF-vdW and 23% in r²SCAN+rVV10. For the face's state against the deepest, beside the enthalpy of segregation, in 15 cases (C, S, Si and H), rev-vdW-DF2 was off by a mean 0.29 eV (23% of their mean size), and by 56% in the changes between them, which missed our mark. The first figure is 25% in RPBE, 25% in BEEF-vdW and 30% in r²SCAN+rVV10. Those on a lattice site were off by 0.70 eV (50%) and 0.75 eV (79%), against measurements that we had marked beforehand as weak.", "In random samples, the differences between a case's states and tops moved by a mean 0.01 eV (1% of their mean size) and at most 0.10 eV, in 174 cases, with two more k-points each way in rev-vdW-DF2. Lone atoms' formation energies then moved by a mean 0.01 eV (1% of their mean size) and at most 0.14 eV, in 171 cases. The Bader charges' grid wasn't tested.", "Our DFT code, a second code with its own datasets, differed on the energies between states and tops by a mean 0.02 eV (1% of their mean size) and at most 0.14 eV, in 122 cases, and in r²SCAN+rVV10 by a mean 0.02 eV (1% of their mean size) and at most 0.15 eV, in 122 cases. It didn't repeat the formation energies.", "On lattice sites, a larger slab moved those differences in rev-vdW-DF2 by a mean 0.11 eV (13% of their mean size) and at most 0.53 eV, in 18 cases, and the formation energies by a mean 0.09 eV (5% of their mean size) and at most 0.59 eV, in 20 cases.", "Between the atoms, a larger slab moved those differences in rev-vdW-DF2 by a mean 0.08 eV (4% of their mean size) and at most 0.37 eV, in 9 cases, and the formation energies by a mean 0.05 eV (4% of their mean size) and at most 0.20 eV, in 9 cases.", "With three times the starts, on the same potential, 1 of 119 states and 1 of 15 tops were new or over 0.05 eV lower."], "sites": [{"site_under_the_outermost_atoms_Å": 0.0, "the_guest_lies": "in the site", "formation_energy_eV": {"rev-vdW-DF2": -1.67, "RPBE": -1.13, "BEEF-vdW": -1.46, "r²SCAN+rVV10": -1.65, "range": "0.54 eV, 37% of their mean size", "signs": "agree"}, "energy_over_that_at_4.3_Å_eV": {"rev-vdW-DF2": -1.31, "RPBE": -1.26, "BEEF-vdW": -1.24, "r²SCAN+rVV10": -1.41, "range": "0.17 eV, 13% of their mean size", "signs": "agree"}, "in_rev-vdW-DF2": {"move_off_the_site_Å": 0.21, "height_over_the_clean_face's_outermost_atoms_Å": -0.21, "nearest_neighbours_Å": {"Rh": [2.48, 2.48, 2.49, 2.59, 2.61, 2.61, 2.78, 2.78, 2.79]}, "bader_charge_e": -0.07, "largest_move_of_a_film_atom_Å": 0.1, "it_and_its_neighbours_Å": "P 0.00 0.00 -0.21; Rh 0.02 -1.54 -2.15; Rh -1.34 0.77 -2.15; Rh 1.34 0.79 -2.15; Rh -1.30 -2.23 0.02; Rh -1.28 2.26 0.02; Rh 2.60 0.00 0.02; Rh -2.77 0.00 0.00; Rh 1.40 -2.39 0.00; Rh 1.39 2.41 0.00"}}, {"site_under_the_outermost_atoms_Å": 2.2, "the_guest_lies": "in the site", "formation_energy_eV": {"rev-vdW-DF2": -0.67, "RPBE": -0.22, "BEEF-vdW": -0.55, "r²SCAN+rVV10": -0.6, "range": "0.45 eV, 88% of their mean size", "signs": "agree"}, "energy_over_that_at_4.3_Å_eV": {"rev-vdW-DF2": -0.31, "RPBE": -0.35, "BEEF-vdW": -0.33, "r²SCAN+rVV10": -0.37, "range": "0.06 eV, 18% of their mean size", "signs": "agree"}, "in_rev-vdW-DF2": {"move_off_the_site_Å": 0.35, "height_over_the_clean_face's_outermost_atoms_Å": -1.87, "nearest_neighbours_Å": {"Rh": [2.39, 2.4, 2.47, 2.51, 2.53, 2.66, 2.69, 2.81, 2.85, 2.86]}, "bader_charge_e": 0.14, "largest_move_of_a_film_atom_Å": 0.09, "it_and_its_neighbours_Å": "P 0.00 0.00 -1.87; Rh 1.34 -0.59 0.02; Rh -1.36 -0.59 0.02; Rh -0.01 1.70 -0.07; Rh 1.32 -2.12 -2.17; Rh -1.35 -2.12 -2.17; Rh 2.64 0.20 -2.17; Rh -2.66 0.20 -2.17; Rh -0.01 -1.33 -4.34; Rh 1.32 2.50 -2.18; Rh -1.34 2.50 -2.18"}}, {"site_under_the_outermost_atoms_Å": 4.3, "the_guest_lies": "in the site", "formation_energy_eV": {"rev-vdW-DF2": -0.36, "RPBE": 0.13, "BEEF-vdW": -0.22, "r²SCAN+rVV10": -0.23, "range": "0.49 eV, 209% of their mean size", "signs": "differ"}, "in_rev-vdW-DF2": {"move_off_the_site_Å": 0.09, "height_over_the_clean_face's_outermost_atoms_Å": -4.37, "nearest_neighbours_Å": {"Rh": [2.6, 2.62, 2.63, 2.64, 2.64, 2.67, 2.69, 2.7, 2.71, 2.72, 2.72, 2.74]}, "bader_charge_e": -0.01, "largest_move_of_a_film_atom_Å": 0.03, "it_and_its_neighbours_Å": "P 0.00 0.00 -4.37; Rh 1.30 2.24 -4.35; Rh -1.37 2.24 -4.35; Rh 1.30 0.70 -6.54; Rh 2.64 -0.08 -4.34; Rh -0.03 1.46 -2.16; Rh -1.37 0.70 -6.55; Rh 1.29 -0.84 -2.17; Rh -2.70 -0.08 -4.34; Rh 1.30 -2.38 -4.35; Rh -0.03 -1.63 -6.55; Rh -1.36 -0.84 -2.16; Rh -1.36 -2.38 -4.34"}}], "run_times": ["rev-vdW-DF2 single points on a crystal at several volumes in VASP (1 atoms): 361 s on 16 vCPUs (AMD EPYC).", "RPBE single points on a crystal at several volumes in VASP (1 atoms): 28 s on 16 vCPUs (Intel Xeon).", "BEEF-vdW single points on a crystal at several volumes in VASP (1 atoms): 242 s on 16 vCPUs (Intel Xeon).", "r²SCAN+rVV10 single points on a crystal at several volumes in VASP (1 atoms): 82 s on 16 vCPUs (AMD EPYC).", "a search with the learned potential PET-MAD, 4 runs (54 atoms): 44 to 79 s each on 16 vCPUs (AMD EPYC, Intel Xeon).", "rev-vdW-DF2 relaxation of a slab in VASP, with the learned potential PET-MAD choosing the steps, 5 runs (54 atoms): 772 to 1,463 s each on 16 vCPUs (AMD EPYC, Intel Xeon).", "rev-vdW-DF2 single point on a slab in VASP, with Bader's charges by critic2, 4 runs (54 atoms): 841 to 1,159 s each on 16 vCPUs (AMD EPYC, Intel Xeon).", "RPBE, BEEF-vdW and r²SCAN+rVV10 single points on a slab in VASP, 4 runs (54 atoms): 2,144 to 5,484 s each on 16 vCPUs (AMD EPYC, Intel Xeon).", "rev-vdW-DF2 test for spin in VASP, 4 runs (54 atoms): 4,899 to 7,492 s each on 16 vCPUs (AMD EPYC).", "rev-vdW-DF2 relaxation of a molecule, and its single points in four functionals, in VASP, 2 runs (2 to 4 atoms): 132 to 197 s each on 16 vCPUs (AMD EPYC)."]}